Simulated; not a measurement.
{"formula": "CsRbCuF4", "space_group": "Cmcm", "property": "effective masses", "method": {"name": "r²SCAN without spin–orbit coupling or phonons, as the bare bands' conductivity masses, averaged over each edge's carriers at 300 K", "program": "The DFT code and BoltzTraP2 26.3.1"}, "notes": ["A carrier's mass is the harmonic mean over directions.", "The distance to the next band is the least at one k-point, among the states within 0.1 eV of the edge.", "The masses are averaged over magnetic domains.", "The moments are held in their order, which a real crystal may have lost at 300 K. Another order, even of nearly the same energy, can halve or double a heavy mass.", "Values are capped at 50 mₑ. A heavier mass is only rough, and the interpolation's noise can make it far too light.", "The remaining notes are on the crystal's structure and ground state.", "r²SCAN can choose the wrong magnetic order, or give one to a crystal that really has none."], "caution": "Some of these results are doubtful; see the notes after them.", "values": {"electron_mass_mₑ": 7.0, "electron_masses_by_direction_mₑ": {"along c": 4.7, "along a": 4.7, "along b": "over 50"}, "electron_density_of_states_mass_mₑ": 7.4, "effective_density_of_conduction_states_at_300_K_per_cm3": 5.1e+20, "distance_to_the_next_conduction_band_of_its_spin_eV": 0.15, "hole_mass_mₑ": 1.8, "hole_masses_by_direction_mₑ": {"along c": 1.2, "along a": 1.2, "along b": "over 50"}, "hole_density_of_states_mass_mₑ": 3.8, "effective_density_of_valence_states_at_300_K_per_cm3": 1.8e+20, "distance_to_the_next_valence_band_of_its_spin_eV": 0.69}, "structure": {"cell": {"a": 6.045, "b": 13.768, "c": 6.048}, "sites": [["Cs", "4c", 0, 0.1003, 0.25], ["Rb", "4c", 0, 0.3856, 0.25], ["Cu", "4c", 0, 0.7475, 0.25], ["F", "4c", 0, 0.6096, 0.25], ["F", "4c", 0, 0.8843, 0.25], ["F", "8d", 0.25, 0.25, 0]], "relaxed_in": "r²SCAN", "starting_structure": "a calculated one from the Alexandria database"}, "ground_state": {"method": "r²SCAN", "program": "dft", "energy_above_hull_meV_per_atom": 31, "magnetic_order": "antiferromagnetic"}, "notes_on_the_results": {"notes": ["Electrons: 4.73 mₑ along c, 4.74 along a and 160 along b, with a harmonic mean of 7.00. Their density-of-states mass, with all bands and valleys, is 7.40 mₑ. At the edge's own wavevector, the next band of its spin lies 0.41 eV higher. Among the states within 0.1 eV of the edge, that vertical distance falls to about 0.15 eV.", "Holes: 1.21 mₑ along c, 1.21 along a and over 46000 along b, with a harmonic mean of 1.81. Their density-of-states mass, with all bands and valleys, is 3.78 mₑ. At the edge's own wavevector, the next band of its spin lies 0.97 eV lower. Among the states within 0.1 eV of the edge, that vertical distance falls to about 0.69 eV.", "HSE06 puts a band edge in another valley, so the masses may differ from these.", "The gap of these bands, 0.66 eV, is well under HSE06's, 3.72, but HSE06 can overstate the gaps of such compounds, so either may be the nearer.", "The magnetic cell is twice as large as the crystal's primitive cell. That folds the bands, so the next band can be the same one, brought from another wavevector.", "The remaining notes are on the crystal's structure and ground state.", "In its magnetic order, a distortion strains the crystal by up to 0.6%, which is averaged out in the structure that is given.", "Without a U, the gap in r²SCAN of a compound with moments on an open d shell can be several times too narrow."], "on_the_method": {"known_error": "We have no test on magnets or on bands as narrow as its electrons', whose masses depend strongly on the functional, and whose real carriers often hop as small polarons."}}, "run_times": {"this_property": ["r²SCAN single point with band energies, 5 runs (28 atoms, 192 k-points, spin-polarised): from 94 s (bands at 61 k-points) to 4.6 min (bands at 320 k-points) on 16 vCPUs (Intel Xeon), summing to 14 min.", "BoltzTraP2, band interpolation and Boltzmann transport (28 atoms, 8 bands, 596 irreducible k-points): 4 s on 4 vCPUs (AMD EPYC).", "Together these used 3.8 vCPU-hours."]}}